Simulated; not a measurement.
{"material": "R-3c IrF₃(01-12) on R-3c GaF₃(01-12)", "family": "junctions of semiconductors and insulators", "design": {"substrate": "GaF3", "film": "IrF3", "fit": 1}, "method": "One abrupt interface between two stoichiometric slabs in vacuum, at 0 K, with the film strained to the substrate. Indices are on the axes of each space group's standard setting. Each crystal was relaxed beforehand in r²SCAN+rVV10 in VASP. The learned potential PET-MAD ranked its faces and endings, and with D3 chose the arrangement, and but for magnetic metals and some other magnets set the film's thinning and inner displacements and each slab's far face, which DFT holds as they are. r²SCAN+rVV10 in our DFT code (PAW, 480 eV, dipole correction) relaxed up to 6 Å on each side of the interface, and the same atoms of each slab alone, for up to three pairs of endings. The values are those of the pair with the highest work of separation less the cost of its two cuts, which is the potential's less what the bare slabs gain in DFT. Band edges are those of the unstrained bulk crystals in HSE06, plus any spin–orbit shift from r²SCAN in VASP, lined up by the atoms' potentials in each slab's middle, and followed to the interface along any field there.", "check_against_measurements": {"summary": "The valence offsets were compared with published measurements on 103 pairs, whatever face was measured, and the conduction offsets on 40, many of them derived from measured gaps. They were 0.91 and 0.93 eV off (root mean square). Half of the valence offsets were within 0.38 eV, but 19 missed by over 1 eV, and the worst by 3.9 eV. Sorted afterwards, those with a face that is said to be made neutral by a partly filled plane, or with a warning of a field, did no better than predicting no change, and those with a gap of over 6 eV were about 1.2 eV off. The work and the dipole are unchecked. About a fifth of the library was added after this comparison: most of its magnets, ordered alloys and semimetals, every crystal of over 24 atoms, and those with Pr, Nd or a noble gas.", "properties": {"valence offset": {"bar": "missed, with a mean error in a change of 0.92 eV, against a bar of 0.35 and 1.76 for predicting no change", "least_change_taken_as_resolved": "0.95 eV"}, "conduction offset": {"bar": "missed, with a mean error in a change of 0.70 eV, against a bar of 0.35 and 1.42 for predicting no change", "least_change_taken_as_resolved": "0.95 eV"}}}, "known_limit": "Our DFT code often warns that a k-mesh, which is shifted off Γ, lacks the crystal's symmetry. For 107 bulk crystals with that warning, the HSE06 gaps were within 0.1 eV of VASP's. Its effect on the slabs is untested.", "warnings": ["Nothing tests how far the two crystals would react in time, or whether this interface could be grown. Other faces, endings or oxygen contents can give very different values."], "caution": "Some of these results are doubtful; see the notes after them.", "substrate": {"formula": "GaF3", "space_group": "R-3c", "lattice_lengths_A": [4.829, 4.829, 13.186], "face": "(01-12)", "cells_in_the_ending": 1, "outer_planes_before_relaxing": "F, F₂ at 1.3 Å, Ga₂ at 1.8 Å, F₂ at 2.2 Å (the cut goes through a plane of F₂, and leaves it partly filled, with F)", "on_the_relaxed_bare_face": "each element's outermost atom lies at a depth of 0.0 Å for F and 1.6 Å for Ga", "hse06_gap_eV": 7.76, "r2scan_rvv10_gap_without_spin_orbit_coupling_eV": 6.19, "spin_orbit_coupling_included": true, "bare_ionisation_energy_eV": 13.35, "bare_electron_affinity_eV": 5.59}, "film": {"formula": "IrF3", "space_group": "R-3c", "lattice_lengths_A": [4.888, 4.888, 13.604], "face": "(01-12)", "cells_in_the_ending": 1, "outer_planes_before_relaxing": "F, F₂ at 1.2 Å, Ir₂ at 1.8 Å, F₂ at 2.4 Å (the cut goes through a plane of F₂, and leaves it partly filled, with F)", "on_the_relaxed_bare_face": "each element's outermost atom lies at a depth of 0.0 Å for F and 1.7 Å for Ir", "note": "The lattice lengths are the unstrained crystal's, and the bare levels the strained film's.", "hse06_gap_eV": 3.23, "r2scan_rvv10_gap_without_spin_orbit_coupling_eV": 1.74, "spin_orbit_coupling_included": true, "bare_ionisation_energy_eV": 8.44, "bare_electron_affinity_eV": 5.21}, "fit": "1 cell of IrF₃(01-12) on 1 of GaF₃(01-12), with [2-1-10] along [2-1-10], in 25.1 Å² and 96 atoms; the film is strained by −1.2% and −2.5% in the plane and +0.8% along its normal", "values": {"valence_offset_eV": 4.32, "conduction_offset_eV": -0.21, "work_of_separation_J_per_m2": 2.26, "shortest_distance_across_A": 1.89, "interface_dipole_eV": -0.59, "alignment": "straddling (type I), with the lower conduction edge in IrF₃ and the higher valence edge in IrF₃"}, "standard_errors": {}, "definitions": {"valence_offset_eV": "The film's valence edge less the substrate's.", "conduction_offset_eV": "The film's conduction edge less the substrate's.", "work_of_separation_J_per_m2": "The energy to part the interface into two relaxed slabs, with the film still strained.", "shortest_distance_across_A": "The shortest distance between an atom of the substrate and one of the film.", "interface_dipole_eV": "How far joining raises the film's levels against the substrate's, from where a common vacuum level puts them."}, "search": ["the learned potential PET-MAD, with D3's dispersion, relaxed 32 placings, and has a work of separation of 2.27 J/m² for this one", "GaF₃ ends, before relaxing and in one cell of its face, in F, F₂ at 1.3 Å, Ga₂ at 1.8 Å, F₂ at 2.2 Å (the cut goes through a plane of F₂, and leaves it partly filled, with F)", "IrF₃ ends, before relaxing and in one cell of its face, in F, F₂ at 1.2 Å, Ir₂ at 1.8 Å, F₂ at 2.4 Å (the cut goes through a plane of F₂, and leaves it partly filled, with F)"], "other_endings": [], "bonding": "shortest distance across 1.89 Å (F–Ga, the film's atom first); contacts within 1.17 times their covalent radii and 0.7 Å of both atoms' shortest: F–Ga 4.0 per nm² at 1.89 Å, Ir–F 4.0 per nm² at 2.01 Å", "structure": {"cell_A": [[4.829, 0.0, 0.0], [0.0, 5.205, 0.0], [0.0, 0.0, 56.0]], "symbols": "F F F Ga Ga F F F F F F Ga Ga F F F F F F Ga Ga F F F F F F Ga Ga F F F F F F Ga Ga F F F F F F Ga Ga F F F F F F Ir Ir F F F F F F Ir Ir F F F F F F Ir Ir F F F F F F Ir Ir F F F F F F Ir Ir F F F F F F Ir Ir F F F", "substrate_atoms": 48, "positions_from_the_learned_potential_A": [[1.8, 4.51, 6.56], [4.04, 0.24, 7.84], [3.49, 2.79, 7.78], [2.46, 4.38, 8.17], [4.83, 1.75, 8.51], [0.97, 3.29, 8.79], [1.56, 0.81, 8.77], [4.11, 1.61, 10.19], [3.03, 4.22, 10.03], [1.52, 2.46, 11.4], [0.89, 5.07, 11.39], [0.01, 1.45, 11.92], [2.43, 4.06, 11.84], [3.29, 0.45, 12.36], [3.95, 3.06, 12.36], [1.76, 3.87, 13.64], [0.66, 1.27, 13.64], [3.95, 4.69, 14.93], [3.29, 2.08, 14.93], [2.41, 3.69, 15.41], [0.0, 1.09, 15.41], [0.88, 2.69, 15.89], [1.54, 0.09, 15.89], [4.17, 0.91, 17.17], [3.07, 3.51, 17.17], [1.54, 1.72, 18.46], [0.88, 4.32, 18.46], [0.0, 0.72, 18.94], [2.41, 3.33, 18.94], [3.29, 4.93, 19.42], [3.95, 2.33, 19.42], [1.76, 3.15, 20.71], [0.66, 0.54, 20.71], [3.95, 3.96, 21.99], [3.29, 1.36, 21.99], [2.41, 2.96, 22.45], [0.0, 0.36, 22.45], [0.89, 1.95, 22.96], [1.52, 4.55, 22.96], [4.17, 0.18, 24.24], [3.07, 2.79, 24.24], [1.53, 1.01, 25.54], [0.89, 3.61, 25.54], [4.82, 0.01, 25.98], [2.42, 2.61, 25.98], [3.32, 4.19, 26.5], [3.92, 1.59, 26.5], [0.72, 5.07, 27.75], [0.92, 2.16, 49.44], [3.3, 1.59, 48.46], [4.16, 4.19, 48.49], [0.09, 2.49, 47.74], [2.52, 5.1, 47.75], [1.75, 3.37, 47.08], [0.83, 0.76, 47.08], [3.27, 0.12, 45.92], [4.02, 2.74, 45.91], [0.76, 4.67, 44.77], [1.66, 2.07, 44.77], [2.42, 0.35, 44.11], [0.01, 2.95, 44.1], [4.09, 1.23, 43.43], [3.18, 3.84, 43.42], [0.85, 3.17, 42.28], [1.58, 0.56, 42.28], [3.18, 2.49, 41.14], [4.08, 5.1, 41.14], [0.01, 3.38, 40.47], [2.42, 0.77, 40.47], [1.67, 4.26, 39.81], [0.77, 1.66, 39.8], [3.27, 0.99, 38.66], [3.99, 3.59, 38.66], [0.76, 0.31, 37.51], [1.67, 2.92, 37.52], [2.42, 1.2, 36.85], [0.01, 3.8, 36.85], [4.09, 2.08, 36.18], [3.18, 4.68, 36.18], [0.85, 4.01, 35.04], [1.58, 1.41, 35.04], [3.18, 3.34, 33.89], [4.08, 0.74, 33.89], [0.01, 4.22, 33.22], [2.42, 1.62, 33.22], [1.67, 5.1, 32.55], [0.76, 2.5, 32.55], [3.24, 1.84, 31.4], [4.02, 4.44, 31.4], [0.76, 1.25, 30.23], [1.67, 3.86, 30.23], [2.43, 2.14, 29.58], [4.83, 4.74, 29.58], [4.09, 3.01, 28.92], [3.16, 0.41, 28.92], [1.69, 2.47, 27.75]], "relaxed_positions_A": [[1.8, 4.51, 6.56], [4.04, 0.24, 7.84], [3.49, 2.79, 7.78], [2.46, 4.38, 8.17], [4.83, 1.75, 8.51], [0.97, 3.29, 8.79], [1.56, 0.81, 8.77], [4.11, 1.61, 10.19], [3.03, 4.22, 10.03], [1.52, 2.46, 11.4], [0.89, 5.07, 11.39], [0.01, 1.45, 11.92], [2.43, 4.06, 11.84], [3.29, 0.45, 12.36], [3.95, 3.06, 12.36], [1.76, 3.87, 13.64], [0.66, 1.27, 13.64], [3.95, 4.69, 14.93], [3.29, 2.08, 14.93], [2.41, 3.69, 15.41], [0.0, 1.09, 15.41], [0.88, 2.69, 15.89], [1.54, 0.09, 15.89], [4.17, 0.91, 17.17], [3.07, 3.51, 17.17], [1.54, 1.72, 18.46], [0.88, 4.32, 18.46], [0.0, 0.72, 18.94], [2.41, 3.33, 18.94], [3.29, 4.93, 19.42], [3.95, 2.33, 19.42], [1.76, 3.15, 20.71], [0.66, 0.54, 20.71], [3.95, 3.96, 21.99], [3.29, 1.36, 21.99], [2.42, 2.96, 22.47], [-0.0, 0.36, 22.47], [0.88, 1.96, 22.94], [1.53, 4.56, 22.94], [4.18, 0.18, 24.23], [3.07, 2.78, 24.23], [1.52, 1.01, 25.5], [0.9, 3.61, 25.5], [4.83, 0.0, 25.99], [2.41, 2.6, 25.99], [3.32, 4.19, 26.48], [3.92, 1.58, 26.48], [0.74, 5.06, 27.73], [0.91, 2.24, 49.43], [3.3, 1.67, 48.45], [4.15, 4.27, 48.47], [0.09, 2.57, 47.73], [2.51, 5.18, 47.74], [1.74, 3.45, 47.07], [0.83, 0.85, 47.07], [3.27, 0.2, 45.91], [4.02, 2.82, 45.9], [0.76, 4.75, 44.76], [1.66, 2.15, 44.76], [2.41, 0.43, 44.09], [0.0, 3.03, 44.09], [4.08, 1.31, 43.42], [3.18, 3.92, 43.41], [0.85, 3.25, 42.27], [1.57, 0.64, 42.27], [3.17, 2.58, 41.12], [4.08, 5.18, 41.13], [0.0, 3.46, 40.46], [2.42, 0.85, 40.46], [1.67, 4.34, 39.79], [0.76, 1.74, 39.79], [3.26, 1.07, 38.65], [3.99, 3.67, 38.65], [0.76, 0.4, 37.5], [1.66, 3.0, 37.5], [2.42, 1.28, 36.84], [0.0, 3.88, 36.84], [4.08, 2.16, 36.17], [3.18, 4.76, 36.17], [0.85, 4.09, 35.03], [1.57, 1.49, 35.03], [3.17, 3.42, 33.88], [4.08, 0.82, 33.88], [0.01, 4.3, 33.21], [2.42, 1.7, 33.21], [1.67, 5.18, 32.54], [0.76, 2.58, 32.54], [3.24, 1.88, 31.39], [4.01, 4.49, 31.39], [0.76, 1.27, 30.25], [1.67, 3.87, 30.25], [2.42, 2.15, 29.58], [4.83, 4.75, 29.58], [4.09, 3.02, 28.9], [3.16, 0.42, 28.9], [1.68, 2.46, 27.73]], "largest_force_eV_per_A": 0.074}, "notes_on_the_results": {"warnings": ["GaF₃'s bare levels, and so the dipole, are those of its partly filled plane, and may be far from a real surface's. So may the line-up, where the crystals hardly bond.", "Alone, the slab of IrF₃ has states deep in its gap, as a face that isn't fully reconstructed does. Its bare levels, the dipole and the work may therefore be far from a real surface's, and so may the line-up where the crystals hardly bond.", "The calculated cell of GaF₃ differs in shape from its measured one by over 5%, so the fit and the strains may not be the real crystal's."]}, "run_times": ["structure search with the learned potential PET-MAD and D3 (96 atoms): 223 s on 16 vCPUs (AMD EPYC).", "r²SCAN+rVV10 potentials and edges of a bulk crystal in our DFT code, 2 runs (8 atoms): 5 to 7 s each on 16 vCPUs (AMD EPYC).", "HSE06 band edges of a bulk crystal in our DFT code, 2 runs (8 atoms): 9 to 15 s each on 16 vCPUs (AMD EPYC, Intel Xeon).", "r²SCAN+rVV10 relaxation of a slab in our DFT code, 3 runs (48 to 96 atoms): 29 to 424 s each on 16 vCPUs (AMD EPYC, Intel Xeon).", "r²SCAN+rVV10 single point of a slab in our DFT code, 3 runs (48 to 96 atoms): 28 to 80 s each on 16 vCPUs (AMD EPYC, Intel Xeon)."]}